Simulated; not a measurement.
{"formula": "CaScIO6", "space_group": "P-31c", "property": "orbital make-up of the electronic states", "method": {"name": "r²SCAN, with Löwdin's projections of the states", "program": "our DFT code", "known_error": "In our tests on 61 crystals, our DFT code and VASP agreed within 0.05 eV on a centre and 1 point on a share nine times in ten, but another choice of orbitals often changes a share by 10 to 60% of itself, and typically moves a centre by 0.1 eV, or by 0.3 for an early metal's d and 0.7 for a metal's p."}, "notes": ["Our DFT code projects the states on free atoms' orbitals, made orthogonal by Löwdin's method, and our own script averages over energy, so counts and shares are approximate.", "A shell's centre is the mean energy of the middle 80% of its filled states, over all its element's atoms, and its marks are the means around their 10% and 90% points. Its count includes its share of the bonds, so a formally empty shell has one too.", "What a shell has below the lowest energy that is counted, as in the 2s bands of N, O and F, is left out, so its count can be short.", "Energies are from the valence-band top, and states are counted down to −12 eV. A shell may have gaps between its marks, so its centre is a mean and needn't be a level. Weight in a distant band can pull a mark far out, and the centre too.", "The shares of the highest filled and the lowest empty state are means over any states that are degenerate with them. Those within 0.3 eV can differ, since a flatter band nearby can outweigh that state.", "The empty d shell of Ca is projected on for the shares, and not for the counts.", "The d shells of Ca and Sc are wide enough to take in part of the neighbours' states, so their weight in the filled states can be too high.", "These states are calculated without spin–orbit coupling, which would split I 5p.", "The remaining notes are on the crystal's structure and ground state.", "The gap in r²SCAN is typically 20 to 30% too narrow, by our tests."], "caution": "Some of these results are doubtful; see the notes after them.", "values": {"filled_shells": {"Sc 3d": {"electrons_per_atom": 1.1, "centre_eV": -2.33, "lower_mark_eV": -5.5, "upper_mark_eV": -0.6}, "I 5p": {"electrons_per_atom": 1.4, "centre_eV": -5.68, "lower_mark_eV": -5.8, "upper_mark_eV": -5.4}, "O 2p": {"electrons_per_atom": 5.0, "centre_eV": -1.94, "lower_mark_eV": -5.1, "upper_mark_eV": -0.3}}, "shares_within_0.3_eV_of_the_valence_band_top_percent": {"O 2p": 96, "Sc 3d": 1, "Ca 3d": 1, "the rest": 1}, "shares_within_0.3_eV_of_the_conduction_band_bottom_percent": {"O 2p": 40, "Sc 3d": 18, "the rest": 41}, "shares_of_the_highest_filled_state_percent": {"O 2p": 98, "the rest": 1}, "shares_of_the_lowest_empty_state_percent": {"O 2p": 37, "Sc 3d": 13, "the rest": 50}}, "structure": {"cell": {"a": 5.311, "c": 9.794}, "sites": [["Ca", "2b", 0, 0, 0], ["Sc", "2c", "1/3", "2/3", 0.25], ["I", "2d", "2/3", "1/3", 0.25], ["O", "12i", 0.0321, 0.3836, 0.6418]], "relaxed_in": "r²SCAN", "starting_structure": "a calculated one from the Alexandria database"}, "ground_state": {"method": "r²SCAN", "program": "our DFT code", "energy_above_hull_meV_per_atom": 0, "magnetic_order": "none"}, "notes_on_the_results": {"notes": ["The rest of the states lies in shells that aren't named, such as most elements' outer s, or in no orbital, as between the atoms. At the conduction-band bottom it is so large that the named shells are a poor description. Most metals' empty p shells aren't projected on, so their neighbours' counts and shares take in part of that weight."]}, "run_times": {"this_property": ["Our DFT code, r²SCAN single point with density of states, 2 runs (18 atoms, 108 k-points, 864-point k-mesh for the density of states): 25 to 31 s each on 16 vCPUs (Intel Xeon).", "Of these, the runs added for the analysis of the shells (methods run: r²SCAN) used 6.7 vCPU-minutes.", "Of these, the runs added for the analysis of the band edges (methods run: r²SCAN) used 8.3 vCPU-minutes.", "A calculation may also rest on runs that weren't added for it."]}}